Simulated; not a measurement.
{"formula": "SrSnB12", "space_group": "Fm-3m", "property": "orbital make-up of the electronic states", "method": {"name": "r²SCAN, with Löwdin's projections of the states", "program": "our DFT code", "known_error": "In our tests on 61 crystals, our DFT code and VASP agreed within 0.05 eV on a centre and 1 point on a share nine times in ten, but another choice of orbitals often changes a share by 10 to 60% of itself, and typically moves a centre by 0.1 eV, or by 0.3 for an early metal's d and 0.7 for a metal's p."}, "notes": ["Our DFT code projects the states on free atoms' orbitals, made orthogonal by Löwdin's method, and our own script averages over energy, so counts and shares are approximate.", "A shell's centre is the mean energy of the middle 80% of its filled states, over all its element's atoms, and its marks are the means around their 10% and 90% points. Its count includes its share of the bonds, so a formally empty shell has one too.", "Energies are from the valence-band top, and states are counted down to −17 eV. A shell may have gaps between its marks, so its centre is a mean and needn't be a level. Weight in a distant band can pull a mark far out, and the centre too.", "The shares of the highest filled and the lowest empty state are means over any states that are degenerate with them. Those within 0.3 eV can differ, since a flatter band nearby can outweigh that state.", "The rest of the states lies in shells that aren't named, such as most elements' outer s, or in no orbital, as between the atoms. Most metals' empty p shells aren't projected on, so their neighbours' counts and shares take in part of that weight.", "The empty d shell of Sr is projected on for the shares, and not for the counts.", "The d shell of Sr is wide enough to take in part of the neighbours' states, so its weight in the filled states can be too high.", "These states are calculated without spin–orbit coupling, which would split Sn 5p."], "values": {"filled_shells": {"Sn 5s": {"electrons_per_atom": 1.9, "centre_eV": -5.02, "lower_mark_eV": -9.7, "upper_mark_eV": -1.7}, "Sn 5p": {"electrons_per_atom": 1.0, "centre_eV": -5.32, "lower_mark_eV": -9.9, "upper_mark_eV": -2.1}, "B 2p": {"electrons_per_atom": 2.5, "centre_eV": -4.48, "lower_mark_eV": -10.7, "upper_mark_eV": -1.4}}, "shares_within_0.3_eV_of_the_valence_band_top_percent": {"B 2p": 97, "Sr 4d": 2, "the rest": 1}, "shares_within_0.3_eV_of_the_conduction_band_bottom_percent": {"B 2p": 63, "Sr 4d": 34, "the rest": 2}, "shares_of_the_highest_filled_state_percent": {"B 2p": 99, "the rest": 1}, "shares_of_the_lowest_empty_state_percent": {"B 2p": 62, "Sr 4d": 36, "the rest": 2}}, "structure": {"cell": {"a": 8.382}, "sites": [["Sr", "4a", 0, 0, 0], ["Sn", "4b", 0.5, 0.5, 0.5], ["B", "48g", 0.1015, 0.25, 0.25]], "relaxed_in": "r²SCAN", "starting_structure": "a calculated one from the Alexandria database"}, "ground_state": {"method": "r²SCAN", "program": "our DFT code", "energy_above_hull_meV_per_atom": 102, "magnetic_order": "none"}, "notes_on_the_results": {"notes": ["The remaining notes are on the crystal's structure and ground state.", "At its size, the gap in r²SCAN is typically 20 to 40% too narrow, by our tests, and can be under half the real one."]}, "run_times": {"this_property": ["Our DFT code, r²SCAN single point with density of states, 2 runs (14 atoms, 6×6×6 k-mesh, 12×12×12 k-mesh for the density of states): 6 s each on 16 vCPUs (AMD EPYC).", "Of these, the runs added for the analysis of the shells (methods run: r²SCAN) used 96 vCPU-seconds.", "Of these, the runs added for the analysis of the band edges (methods run: r²SCAN) used 96 vCPU-seconds.", "A calculation may also rest on runs that weren't added for it."]}}